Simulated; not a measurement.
{"series": "RhF6* + H* → RhF5* + HF*, on the clean faces of conductors", "what_changes": "the face", "about": "These values are gathered from the members' own records, and the series may have further members that aren't given here. A pair of members is compared in the methods that have both. The methods disagree on it if two put it in opposite orders, each by more than any stated margin, and it's otherwise too close to tell if one is within that margin. Signs are counted likewise. A percentage is null where the mean size is within the margin. Agreement between methods doesn't show that they're right.", "quantities": [{"quantity": "the reaction's energy, in eV", "methods_and_checks": ["Plane-wave PAW DFT. rev-vdW-DF2 made the structures and vibrations, from starts that learned potentials proposed, and r²SCAN+rVV10, optB88-vdW and RPBE are single points on those structures. optB88-vdW is close kin to rev-vdW-DF2, so their agreement shows little, and RPBE has no dispersion, so it binds large fragments too weakly. A star marks what is adsorbed. Each fragment is alone in its cell on a clean face, where a film that grows is crowded and rough. Energies are electronic, with no zero-point energy unless they say so. Against 9 binding energies of H, O and small molecules on Ru, Rh and Ir, derived from measurements, the mean absolute error was 0.33 eV (29% of the mean size) in rev-vdW-DF2, 0.49 (43%) in r²SCAN+rVV10, 0.33 (29%) in optB88-vdW and 0.29 (25%) in RPBE. In rev-vdW-DF2, all of them were too strong. RPBE's error is mostly that of NH₃ and two alkanes, which it binds too weakly or not at all. In rev-vdW-DF2, 7 differences between them of over 0.2 eV (0.61 on average) were 25% off, and 100% had the right sign. So rev-vdW-DF2 missed our pass mark (0.2 eV and 25%, with differences under 50% off and 85% right in sign). Trends between faces are barely tested. No measured case had a halogen, a precursor or a large ligand, or was on Mo or a compound. In all 26 whole reactions that were checked against tabulated enthalpies (of metal halides, carbonyls and RuO₄), all four methods put the way from the gaseous precursor to the film too far uphill, by a mean 1.6 to 1.9 eV a molecule (47% to 57% of the mean size). Their spread doesn't show this error, and how it's shared among the steps is unknown."], "members": [{"member": "MnP-type RhSi(011)", "note": "RhF6* is taken as it lands from the gas, with no full bond from its Rh to the slab. A form with one may be much lower, and may be the one in which it lands on another face.", "rev-vdW-DF2": -1.18, "r²SCAN+rVV10": -1.24, "optB88-vdW": -1.07, "RPBE": -0.89}, {"member": "Rh(111)", "note": "RhF6* is taken as it lands from the gas, with no full bond from its Rh to the slab. A form with one may be much lower, and may be the one in which it lands on another face. RhF6* has a moment, but r²SCAN+rVV10 would make the whole slab a magnet. So that method ran without spin, and its energy includes rev-vdW-DF2's change with spin, of -0.07 eV.", "rev-vdW-DF2": -0.99, "r²SCAN+rVV10": -1.15, "optB88-vdW": -0.96, "RPBE": -0.8}, {"member": "RhAl(110)", "note": "RhF6* is taken as it lands from the gas, with no full bond from its Rh to the slab. A form with one may be much lower, and may be the one in which it lands on another face.", "rev-vdW-DF2": -2.22, "r²SCAN+rVV10": -2.26, "optB88-vdW": -2.33, "RPBE": -2.39}], "agreement": {"margin": 0.05, "all methods but RPBE": {"on_each_member's_sign": {"agree": 3, "disagree": 0}, "on_each_pair's_order": {"agree": 3, "disagree": 0}}, "all methods": {"on_each_member's_sign": {"agree": 3, "disagree": 0}, "on_each_pair's_order": {"agree": 3, "disagree": 0}}, "r²SCAN+rVV10 against rev-vdW-DF2": {"on_each_member's_sign": {"agree": 3, "disagree": 0}, "on_each_pair's_order": {"agree": 3, "disagree": 0}, "mean_difference": -0.0867, "mean_absolute_difference_as_percent_of_the_mean_size": 5.9, "mean_absolute_difference_in_changes_between_members_as_percent_of_their_mean_size": 9.8}, "optB88-vdW against rev-vdW-DF2": {"on_each_member's_sign": {"agree": 3, "disagree": 0}, "on_each_pair's_order": {"agree": 3, "disagree": 0}, "mean_difference": 0.01, "mean_absolute_difference_as_percent_of_the_mean_size": 5.7, "mean_absolute_difference_in_changes_between_members_as_percent_of_their_mean_size": 17.9}, "RPBE against rev-vdW-DF2": {"on_each_member's_sign": {"agree": 3, "disagree": 0}, "on_each_pair's_order": {"agree": 3, "disagree": 0}, "mean_difference": 0.103, "mean_absolute_difference_as_percent_of_the_mean_size": 14.8, "mean_absolute_difference_in_changes_between_members_as_percent_of_their_mean_size": 37.4}}}, {"quantity": "the barrier, as the rise from the reactants to the highest of them, the top and the products, in eV", "methods_and_checks": ["Plane-wave PAW DFT. rev-vdW-DF2 made the structures and vibrations, from starts that learned potentials proposed, and r²SCAN+rVV10, optB88-vdW and RPBE are single points on those structures. optB88-vdW is close kin to rev-vdW-DF2, so their agreement shows little, and RPBE has no dispersion, so it binds large fragments too weakly. A star marks what is adsorbed. Each fragment is alone in its cell on a clean face, where a film that grows is crowded and rough. Energies are electronic, with no zero-point energy unless they say so. Against 15 barriers of small molecules on Ru, Rh, Ir and NiAl, derived from measurements (three are those of functionals that match molecular beams, one of them RPBE), the mean absolute error was 0.41 eV (46% of the mean size) in rev-vdW-DF2, 0.50 (55%) in r²SCAN+rVV10, 0.35 (39%) in optB88-vdW and 0.16 (18%) in RPBE. On average rev-vdW-DF2 put the 7 from the gas 0.56 eV (77%) too low, the 5 splittings on the surface 0.29 eV (31%) too low and the 3 recombinations 0.28 eV (22%) too high. In rev-vdW-DF2, 29 differences between them of over 0.2 eV (0.87 on average) were 58% off, and 86% had the right sign. So rev-vdW-DF2 missed our pass mark (0.2 eV and 25%, with differences under 50% off and 85% right in sign). RPBE met it. Trends between faces are barely tested. No measured case had a halogen, a precursor or a large ligand, or was on Mo or a silicide. In all 26 whole reactions that were checked against tabulated enthalpies (of metal halides, carbonyls and RuO₄), all four methods put the way from the gaseous precursor to the film too far uphill, by a mean 1.6 to 1.9 eV a molecule (47% to 57% of the mean size). Their spread doesn't show this error, and how it's shared among the steps is unknown."], "members": [{"member": "MnP-type RhSi(011)", "note": "On the lowest proposed path DFT couldn't converge this step's saddle, so the barrier is only an estimate, which may be too high or too low. Further bonds part past its top. RhF6* is taken as it lands from the gas, with no full bond from its Rh to the slab. A form with one may be much lower, and may be the one in which it lands on another face.", "r²SCAN+rVV10": 1.1, "optB88-vdW": 1.27, "RPBE": 1.61}, {"member": "RhAl(110)", "note": "On the lowest proposed path DFT couldn't converge this step's saddle, so the barrier is only an estimate, which may be too high or too low. RhF6* is taken as it lands from the gas, with no full bond from its Rh to the slab. A form with one may be much lower, and may be the one in which it lands on another face. The top moves an atom of the slab by 1.13 Å, so it doesn't simply lie on the face as that was cut.", "rev-vdW-DF2": 0.0, "r²SCAN+rVV10": 0.0, "optB88-vdW": 0.0, "RPBE": 0.0}]}]}